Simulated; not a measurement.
{"formula": "K3Mn2Cl7", "space_group": "I4/mmm", "property": "magnetic ground state among collinear orders", "method": {"name": "r²SCAN+U+rVV10 (U = 1.7 eV on Mn)", "program": "dft", "known_error": "On oxides and halides with a U in our tests, it told rightly whether a magnet has a net moment or is an antiferromagnet in 158 of 184, missed measured ordered moments by 0.3 μB on average, and gave an order to 10 of 11 that really have none. Its competing phases and elements may have used one too. Put on one zero, their energies agreed within 0.13 meV per atom in nine of ten, but about one magnetic run in fifty ended in another state."}, "notes": ["The moments are spins alone, and a site's is that within a sphere whose radius is about 0.4 of its atom's shortest bond.", "In our tests on five chlorides and bromides, the gap in r²SCAN with a U was up to 1.5 eV too narrow."], "caution": "Some of these results are doubtful; see the notes after them.", "values": {"magnetic_order": "antiferromagnetic", "kind_of_order_is_decided_in_this_method": true, "net_moment_μB_per_formula_unit": 0.0, "site_moments_μB": {"Mn": [4.42, -4.42]}, "list_of_orders": [{"order": "the ground state's order (spins opposed in all of the Mn–Mn pairs at 5.00 Å, all at 5.11 Å and half at 8.34 Å)", "energy_meV_per_magnetic_atom": -40}, {"order": "spins opposed in all of the Mn–Mn pairs at 5.00 Å, none at 5.11 Å and half at 8.34 Å", "energy_meV_per_magnetic_atom": -36}, {"order": "spins opposed in half of the Mn–Mn pairs at 5.00 Å, all at 5.11 Å and half at 8.34 Å", "energy_meV_per_magnetic_atom": -26}, {"order": "spins opposed in half of the Mn–Mn pairs at 5.00 Å, none at 5.11 Å and half at 8.34 Å", "energy_meV_per_magnetic_atom": -19.5}, {"order": "parallel spins", "energy_meV_per_magnetic_atom": 0}]}, "structure": {"cell": {"a": 4.997, "c": 25.327}, "sites": [["K", "2a", 0, 0, 0], ["K", "4e", 0, 0, 0.1807], ["Mn", "4e", 0, 0, 0.399], ["Cl", "2b", 0, 0, 0.5], ["Cl", "4e", 0, 0, 0.3014], ["Cl", "8g", 0, 0.5, 0.0964]], "relaxed_in": "r²SCAN+U+rVV10 (U = 1.7 eV on Mn)", "starting_structure": "a calculated one from the Materials Project"}, "ground_state": {"method": "r²SCAN+U+rVV10", "program": "dft", "energy_above_hull_meV_per_atom": 19}, "notes_on_the_results": {"notes": ["By their coarse meshes of k-points, the list's energies can be several meV off.", "Spins are opposed in all of the Mn–Mn pairs at 5.00 Å and in all at 5.11 Å. The pairs that Cl bridges at over 140° are Mn–Cl–Mn at 5.00 Å (175°) and 5.11 Å (180°), all opposed.", "This is the lowest state found from eight collinear starts. The list's distances and energies, per Mn, are from rougher runs with fewer k-points, on the structure relaxed from parallel spins. With the full k-points, and relaxed only where that promised a gain, this state lies 40 meV per Mn below parallel spins. Relaxing this order promised next to no gain, so its structure is the one to which the parallel start relaxed. The list leaves out further states, from −8.6 up."]}}